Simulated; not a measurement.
{"formula": "Y2TiTe4", "space_group": "C2/m", "property": "magnetocrystalline anisotropy and orbital moments", "method": {"name": "r²SCAN with spin–orbit coupling, in the projected form, by second variation", "program": "dft", "known_error": "Our tests hardly cover such a crystal, and so don't give its error. r²SCAN has no unique form for spins that can tilt. On 60 random magnets with small cells, in the DFT code but with older PAW data and coarser k-meshes, the spin–orbit part in its multicollinear form, which we trust less, differed from the projected form's by a median of 21%, and had the other sign for 6. In the projected form, second variation came within 10% of self-consistent runs for 56 of the 58 of those that had both."}, "notes": ["The anisotropy is for 0 K, and includes the dipolar energy. We haven't tested the orbital moments against measurements.", "The remaining notes are on the crystal's structure and ground state.", "Without a U, the gap in r²SCAN+rVV10 of a compound with moments on an open d shell can be several times too narrow.", "r²SCAN+rVV10 can choose the wrong magnetic order, or give one to a crystal that really has none."], "caution": "Some of these results are doubtful; see the notes after them.", "values": {"anisotropy_constant_MJ_per_m3": 0.088, "anisotropy_energy_meV_per_magnetic_atom": 0.12, "easy_axis": "[0.24 −0.12 1]", "hard_axis": "[0.02 1 0.05]", "direction_is_clear_of_the_known_error": null, "orbital_moments_μB": {"spins along [0.24 −0.12 1]": {"Ti": -0.017}, "spins along [1 −0.15 −0.07]": {"Ti": -0.031}}}, "structure": {"cell": {"a": 15.408, "b": 4.256, "c": 7.493, "beta": 118.7}, "sites": [["Y", "4i", 0.2577, 0, 0.2715], ["Ti", "2a", 0, 0, 0], ["Te", "4i", 0.111, 0, 0.4365], ["Te", "4i", 0.3789, 0, 0.0378]], "relaxed_in": "r²SCAN+rVV10", "starting_structure": "a calculated one from the Alexandria database"}, "ground_state": {"method": "r²SCAN+rVV10", "program": "dft", "energy_above_hull_meV_per_atom": 36, "magnetic_order": "antiferromagnetic"}, "notes_on_the_results": {"notes": ["In the calculated order, spins are opposed in all of the Ti–Ti pairs at 4.26 Å. The real crystal's pattern can be another.", "These values may be far off, even in sign, since it is an insulator whose Ti has 2 of one spin's d orbitals, and none of the other's, over 80% full.", "Spin–orbit coupling is added to the collinear state by second variation. In r²SCAN the spin moments within atomic spheres are Ti ±1.40 μB. Without spin–orbit coupling, and on a rough k-mesh, the gap is about 0.5 eV.", "The easiest direction comes out as [0.24 −0.12 1]. Spins along [1 −0.15 −0.07] cost 0.119 meV per magnetic atom more, and along [0.02 1 0.05], the hardest, 0.188. The barrier between the first two is K = 0.088 MJ/m³, to within about 0.001 from the k-points and their smearing. In our tests on insulators semilocal functionals have missed by as much as this K, so which direction is easiest is in some doubt. The order has less symmetry than the crystal, and this is for the domain whose spins are reversed by the shortest step along [110] and kept by that along [1 −1 0].", "In meV per magnetic atom, the energy along [1 −0.15 −0.07] less that along [0.24 −0.12 1] is made of +0.120 from spin–orbit coupling in second variation and −0.001 from the dipolar fields between the atoms (without a sample's shape). Half the change in each element's spin–orbit energy is Y +0.000, Ti −0.008, Te +0.123. That splits what two elements cause together equally between them, and would add up to the first part if second order were exact.", "Orbital moments are means over a site's atoms, projected on orthogonalised (Löwdin) atomic orbitals, in second variation, and positive where parallel to the atom's spin.", "The dipolar part is summed over the spin density of the run without spin–orbit coupling. It leaves out each atom's field on itself, taking an atom to be all the points that lie nearest to it.", "In its projected form, r²SCAN sees the spin density only along the direction that is being tested, so a tilt of the spins away from that direction has no exchange field.", "The finest k-mesh has 384 points, with a smearing of 0.05 eV. The directions are compared by their free energies at that smearing. The PAW data and the cutoff, of 396 eV, are the defaults of the DFT code."]}, "run_times": {"this_property": ["r²SCAN single point (14 atoms, 48 k-points, spin-polarised): 27 s on 8 vCPUs (Intel Xeon).", "NumPy and SciPy, dipolar sum over the spin density: 4 s on 8 vCPUs (Intel Xeon).", "r²SCAN single point with force-theorem magnetic anisotropy, continued from the converged state (14 atoms, 48 k-points, 384-point k-mesh for the non-self-consistent bands, spin-polarised): 4.0 min on 8 vCPUs (Intel Xeon).", "Together these used 36 vCPU-minutes."]}}